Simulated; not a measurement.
{"formula": "Cs3U2NpS9", "space_group": "P-3m1", "property": "a calculation that gave no result", "of": {"calculation": "an absorption spectrum", "settings": {"gap": "HSE06", "wavelength": 589, "thickness": 500}}, "method": {"name": "an absorption spectrum, for the crystal as relaxed in r²SCAN+rVV10", "program": "dft"}, "notes": ["The remaining notes are on the crystal's structure and ground state.", "A partly filled 5f shell has several states in r²SCAN, and a calculation can end in one that is up to 0.1 eV per atom above the lowest, with another gap and another ranking of the magnetic orders.", "The ground state's moments on uranium and neptunium are the spins alone, without the orbital moments that spin–orbit coupling brings. The real moments on uranium and neptunium, and their order, may be quite different, or they may vanish.", "The ground state's two gaps alone don't show whether spin–orbit coupling has inverted the bands.", "With spin–orbit coupling a gap in r²SCAN+rVV10 is usually too narrow, unless the bands are inverted, so it needn't be nearer the real one than the gap without.", "r²SCAN+rVV10 can choose the wrong magnetic order, or give one to a crystal that really has none."], "caution": "The crystal's structure or ground state is in some doubt; see the notes after the results.", "structure": {"cell": {"a": 7.385, "c": 9.049}, "sites": [["Cs", "1a", 0, 0, 0], ["Cs", "2d", "1/3", "2/3", 0.3349], ["U", "2d", "1/3", "2/3", 0.8325], ["Np", "1b", 0, 0, 0.5], ["S", "3e", 0.5, 0, 0], ["S", "6i", 0.1697, 0.8303, 0.6717]], "relaxed_in": "r²SCAN+rVV10", "starting_structure": "a calculated one from the Alexandria database"}, "ground_state": {"method": "r²SCAN+rVV10", "program": "dft", "energy_above_hull_meV_per_atom": 0, "magnetic_order": "ferrimagnetic"}, "notes_on_the_results": {"notes": ["The electrons settled in another state when the spectrum was calculated.", "The remaining notes are on the crystal's structure and ground state.", "A distortion to a lower symmetry shifts atoms by up to 0.07 Å, which is averaged out in the structure that is given.", "In r²SCAN+rVV10, a gap as narrow as this crystal's is often half the real one, or less."]}, "run_times": {"this_calculation": ["r²SCAN+rVV10 single point with independent-particle optics (30 atoms, 24 k-points, 223 empty bands, k·p interpolation between the k-points, spin-polarised): 28 min on 16 vCPUs (AMD EPYC)."]}}